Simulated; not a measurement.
{"formula": "CsSr2BiO5", "space_group": "Immm", "property": "electric field gradients and quadrupole couplings", "method": {"name": "r²SCAN", "program": "dft", "known_error": "In our tests on 74 crystals, 83 quadrupole couplings of various elements lay typically 10% from the measured ones, and within 25% four times in five, though small ones can be far off."}, "notes": ["The gradients are for atoms at rest. Vzz is the tensor's principal value of largest size. A coupling is the size of eQVzz/h, for the isotope's tabulated quadrupole moment Q (Stone, IAEA, INDC(NDS)-0833, 2021, and for Bi arXiv:2503.19488). A site's number counts its element's sites in the structure's order. The gradients are calculated with harder PAW data than usual, which can change the gradients at elements other than Bi by about a tenth.", "Spin–orbit coupling is left out, which can move the gradients at and beside Bi. In our tests it moved some heavy elements' by next to nothing, and Bi's in Bi₂Se₃ by over half.", "The remaining notes are on the crystal's structure and ground state.", "The gap in r²SCAN is typically 20 to 30% too narrow, by our tests."], "structure": {"cell": {"a": 4.277, "b": 6.462, "c": 11.492}, "sites": [["Cs", "2a", 0, 0, 0], ["Sr", "4j", 0.5, 0, 0.2765], ["Bi", "2c", 0.5, 0.5, 0], ["O", "2d", 0.5, 0, 0.5], ["O", "8l", 0, 0.2145, 0.3622]], "relaxed_in": "r²SCAN", "starting_structure": "a guess, made by putting other elements into another crystal's structure, and relaxing or resizing it with learned potentials"}, "values": {"sites": {"Cs": {"Vzz_1e21_V_per_m2": 17.1, "asymmetry": 0.3, "isotope": "133Cs", "quadrupole_coupling_size_MHz": 1.42, "highest_NQR_line_MHz": 0.301}, "Sr": {"Vzz_1e21_V_per_m2": 4.48, "asymmetry": 0.19, "isotope": "87Sr", "quadrupole_coupling_size_MHz": 33.0, "highest_NQR_line_MHz": 5.49}, "Bi": {"Vzz_1e21_V_per_m2": 32.1, "asymmetry": 0.57, "Vzz_axis": "along a (towards a neighbouring O)", "isotope": "209Bi", "quadrupole_coupling_size_MHz": 328, "highest_NQR_line_MHz": 53.2}, "O1": {"Vzz_1e21_V_per_m2": 12.5, "asymmetry": 0.08, "isotope": "17O", "quadrupole_coupling_size_MHz": 7.72, "highest_NQR_line_MHz": 2.31}, "O2": {"Vzz_1e21_V_per_m2": 10.5, "asymmetry": 0.15, "isotope": "17O", "quadrupole_coupling_size_MHz": 6.47, "highest_NQR_line_MHz": 1.93}}}, "ground_state": {"method": "r²SCAN", "program": "dft", "energy_above_hull_meV_per_atom": 0, "magnetic_order": "none"}, "notes_on_the_results": {"notes": ["By Löwdin's projections, Bi's p orbital along the axis of Vzz holds 0.55 electrons, and the two across it 0.58 each on average. These counts move charge from anions to cations, so they compare only between sites with like neighbours, and to about 0.03 electron. In our tests an imbalance of under 0.2 electron followed the gradient poorly."]}, "run_times": {"this_property": ["r²SCAN single point with electric field gradients (9 atoms, 240 k-points, 800 eV cutoff): 38 s on 4 vCPUs (Intel Xeon).", "r²SCAN single point (9 atoms, 240 k-points): 18 s on 4 vCPUs (Intel Xeon).", "Together these used 3.7 vCPU-minutes."]}}